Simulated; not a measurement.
{"formula": "Fe3AlGe", "space_group": "R-3m", "property": "surface energy and work function", "of": {"face": "(0 0 0 1)", "terminations": ["2 Ge, with Fe3Al at 2.03 Å beneath it as cut", "Fe3Al, with Fe3Al at 2.18 Å beneath it as cut"]}, "method": {"name": "r²SCAN on a slab", "program": "dft", "known_error": "In our r²SCAN tests on four faces of Fe and Ni, work functions were 0.25 to 1.0 eV too low, and Fe's mean surface energy matched measurement; other magnets' are untested."}, "notes": ["The slab was started in the crystal's magnetic order, and no other was tried at the face.", "The surface stress is rough: in our test on one face of a metal, it went from 0.8 to 1.9 N/m with the mesh and the thickness.", "The moments are sizes, for each element's outermost atoms, however deep those lie. Each is within a sphere whose radius is about 0.4 of its atom's shortest bond, so a change in that bond at the face changes the value by that alone.", "The cut breaks 27.3 Fe–Ge (2.47 to 2.51 Å) bonds per nm², for the two new faces together.", "The slab's two sides differ, so its energy and stress are their means, and any pair of numbers is in the order of the terminations.", "The slab is bare and stoichiometric. A learned potential (PET-OMat) chose its cut and starting positions, from which r²SCAN relaxed it, with its middle held. A reconstruction may have been missed, and no other thickness was tried.", "The remaining notes are on the crystal's structure and ground state.", "r²SCAN puts the magnetic metals Cr, Fe and Co too low in energy beside many of their compounds, so one that has been made can seem unstable, most of all where that element is among its competing phases.", "r²SCAN can give a metal moments that are too large, or that the real one lacks, and can choose the wrong order."], "values": {"mean_surface_energy_J_per_m2": 1.56, "work_function_eV": [5.11, 4.86], "mean_tensile_surface_stress_averaged_over_directions_N_per_m": 1.4, "outer_atoms_move_out_from_slab_middle_A": [{"Ge": 0.02}, {"Fe": -0.13, "Al": 0.19}], "moment_within_spheres_of_topmost_atoms_μB": [{"Fe": 2.4}, {"Fe": 2.76}], "their_moment_within_spheres_in_the_crystal_μB": [{"Fe": 2.42}, {"Fe": 2.42}]}, "structure": {"cell": {"a": 5.037, "c": 18.687}, "sites": [["Fe", "18h", 0.1659, 0.8341, 0.4417], ["Al", "6c", 0, 0, 0.1086], ["Ge", "6c", 0, 0, 0.3317]], "relaxed_in": "r²SCAN", "starting_structure": "a calculated one from the Alexandria database", "slab": {"atoms": 20, "thickness_A": 12.5, "surface_cell": {"a": 5.04, "b": 5.04, "gamma": 120.0}}}, "ground_state": {"method": "r²SCAN", "program": "dft", "energy_above_hull_meV_per_atom": 86, "magnetic_order": "antiferromagnetic"}, "notes_on_the_results": {"notes": ["Another cut of this face gives 1.61 J/m²."]}, "run_times": {"this_property": ["The learned potential PET-OMat, first guess at the structure, which DFT may not use (20 atoms): 11 s on 4 vCPUs (AMD EPYC).", "The learned potential PET-OMat, screening and relaxations of candidate slabs, 4 runs: from 35 s (at most 96 atoms, 1 face) to 86 s (at most 107 atoms, 4 faces) on 16 vCPUs, summing to 4.3 min.", "r²SCAN relaxation in a fixed cell, 4 runs (spin-polarised, cell with vacuum): from 25 s (20 atoms, 64 k-points, 4 steps) to 8.4 min (40 atoms, 40 k-points, 13 steps) on 16 vCPUs (AMD EPYC), summing to 14 min.", "r²SCAN single point, 8 runs (spin-polarised): from 24 s (20 atoms, 121 k-points, cell with vacuum) to 4.5 min (40 atoms, 462 k-points) on 16 vCPUs (AMD EPYC), summing to 18 min.", "Together these used 9.7 vCPU-hours.", "These runs were for 4 cuts of its faces together."]}}